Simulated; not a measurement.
{"formula": "CsPbBr3", "space_group": "Pnma", "property": "phonon spectrum", "method": {"name": "harmonic phonons by finite displacements in r²SCAN+rVV10", "program": "The DFT code for the forces and phonopy 4.13 for the interpolation, with our own scripts for the force constants and sums", "known_error": "In our tests of r²SCAN on insulators without moments, the highest optical frequency at Γ, without any longitudinal shift, was typically 1.3% from the measured one (91 crystals) and the entropy at 298 K 1.2% (62), with nine in ten within about 6 and 4%, but one soft polar mode was 30% too low."}, "notes": ["The force constants are from frozen waves at 8 distinct wavevectors, on a superlattice that is at least 15 Å across.", "The LO–TO splitting is from Born charges and ε∞ found by perturbation theory with r²SCAN.", "The sums over the modes are given whether or not the crystal survives to each temperature, and leave out anharmonicity and thermal expansion.", "An instability between the calculated wavevectors could be missed, as could a weak one to a uniform strain.", "The Debye temperature is that of a Debye spectrum with the same mean frequency, and can lie far from the usual one, which rests on the sound waves.", "The dispersion's lines are in the reciprocal axes of the conventional cell, and run from Γ up to the wave that doubles the primitive cell. A point with * is interpolated, which is least sure for the lowest branches, and can make a real mode imaginary. At ζ = 0 the longitudinal modes have their shift for that direction.", "Wavevectors q are in the reciprocal axes of the conventional cell.", "The vibrations are calculated without spin–orbit coupling, which can shift them with such heavy atoms.", "The remaining notes are on the crystal's structure and ground state.", "A real form can lie above another if it is made at high pressure or temperature. DFT can also misrank two forms, as r²SCAN puts rutile above anatase, and hcp Co above bcc.", "Without spin–orbit coupling, the gap in r²SCAN+rVV10 of a halide of Tl or Pb is typically about 10% too narrow.", "With spin–orbit coupling a gap in r²SCAN+rVV10 is usually too narrow, so it needn't be nearer the real one than the gap without."], "caution": "Some of these results are doubtful; see the notes after them.", "values": {"has_imaginary_modes": null, "highest_frequency_cm-1": 159, "optical_frequencies_at_gamma_cm-1": [23, 27, 27, 30, 30, 32, 34, 34, 35, 38, 39, 39, 40, 42, 42, 43, 44, 45, 46, 47, 47, 49, 50, 52, 52, 53, 60, 63, 63, 64, 66, 71, 71, 71, 73, 73, 76, 79, 79, 79, 80, 80, 81, 82, 83, 92, 92, 93, 95, 95, 102, 130, 130, 132, 151, 152, 157], "frequencies_at_zone_boundary_cm-1": {"q = (0, 1/2, 1/2)": [10, 10, 21, 21, 24, 24, 28, 28, 32, 32, 35, 35, 42, 42, 45, 45, 45, 45, 48, 48, 52, 52, 53, 53, 58, 58, 61, 61, 62, 62, 65, 65, 66, 66, 69, 69, 74, 74, 77, 77, 78, 78, 79, 79, 85, 85, 85, 85, 114, 114, 115, 115, 116, 116, 117, 117, 153, 153, 154, 154], "q = (1/2, 0, 1/2)": [13, 13, 23, 23, 24, 24, 25, 25, 29, 29, 30, 30, 31, 31, 34, 34, 35, 35, 48, 48, 48, 48, 48, 48, 49, 49, 52, 52, 63, 63, 64, 64, 68, 68, 74, 74, 74, 74, 74, 74, 79, 79, 79, 79, 80, 80, 81, 81, 95, 95, 96, 96, 102, 102, 131, 131, 147, 147, 154, 154], "q = (0, 0, 1/2)": [13, 13, 22, 22, 22, 22, 28, 28, 31, 31, 37, 37, 38, 38, 42, 42, 44, 44, 46, 46, 49, 49, 49, 49, 54, 54, 59, 59, 63, 63, 64, 64, 68, 68, 70, 70, 75, 75, 77, 77, 79, 79, 80, 80, 82, 82, 86, 86, 96, 96, 114, 114, 115, 115, 124, 124, 149, 149, 155, 155], "q = (1/2, 1/2, 1/2)": [15, 15, 15, 15, 22, 22, 22, 22, 32, 32, 32, 32, 33, 33, 33, 33, 46, 46, 46, 46, 49, 49, 49, 49, 58, 58, 58, 58, 63, 63, 63, 63, 69, 69, 69, 69, 74, 74, 74, 74, 78, 78, 78, 78, 81, 81, 81, 81, 99, 99, 99, 99, 123, 123, 123, 123, 151, 151, 151, 151], "q = (0, 1/2, 0)": [15, 15, 17, 17, 30, 30, 30, 30, 32, 32, 36, 36, 37, 37, 41, 41, 41, 41, 44, 44, 47, 47, 49, 49, 51, 51, 54, 54, 64, 64, 65, 65, 67, 67, 68, 68, 74, 74, 75, 75, 79, 79, 79, 79, 82, 82, 82, 82, 94, 94, 95, 95, 121, 121, 130, 130, 154, 154, 155, 155], "q = (1/2, 1/2, 0)": [17, 17, 17, 17, 27, 27, 27, 27, 33, 33, 33, 33, 40, 40, 40, 40, 49, 49, 49, 49, 52, 52, 52, 52, 58, 58, 58, 58, 61, 61, 61, 61, 68, 68, 68, 68, 78, 78, 78, 78, 79, 79, 79, 79, 85, 85, 85, 85, 114, 114, 114, 114, 116, 116, 116, 116, 155, 155, 155, 155], "q = (1/2, 0, 0)": [17, 17, 21, 21, 22, 22, 26, 26, 29, 29, 37, 37, 38, 38, 39, 39, 41, 41, 47, 47, 51, 51, 52, 52, 57, 57, 58, 58, 60, 60, 62, 62, 66, 66, 70, 70, 77, 77, 78, 78, 79, 79, 80, 80, 82, 82, 86, 86, 96, 96, 114, 114, 115, 115, 124, 124, 152, 152, 155, 155]}, "dispersion_cm-1": {"(ζ, 0, 0)": {"ζ = 0": [0, 0, 0, 23, 27, 27, 30, 31, 32, 34, 34, 35, 38, 39, 39, 40, 42, 42, 43, 44, 45, 46, 47, 47, 49, 51, 52, 52, 53, 60, 63, 63, 64, 66, 71, 71, 73, 73, 73, 76, 79, 79, 79, 80, 81, 82, 83, 91, 91, 93, 95, 95, 102, 130, 130, 132, 151, 152, 153, 157], "ζ = 1/4*": [12, 13, 22, 24, 24, 27, 28, 29, 30, 33, 33, 37, 37, 38, 39, 39, 40, 40, 42, 45, 47, 48, 49, 50, 52, 53, 56, 56, 58, 60, 64, 65, 66, 66, 67, 69, 71, 76, 76, 77, 78, 81, 81, 82, 87, 88, 88, 89, 93, 93, 95, 100, 100, 127, 127, 131, 151, 152, 153, 158], "ζ = 1/2": [17, 17, 21, 21, 22, 22, 26, 26, 29, 29, 37, 37, 38, 38, 39, 39, 41, 41, 47, 47, 51, 51, 52, 52, 57, 57, 58, 58, 60, 60, 62, 62, 66, 66, 70, 70, 77, 77, 78, 78, 79, 79, 80, 80, 82, 82, 86, 86, 96, 96, 114, 114, 115, 115, 124, 124, 152, 152, 155, 155]}, "(0, ζ, 0)": {"ζ = 0": [0, 0, 0, 23, 27, 28, 30, 30, 32, 34, 34, 35, 38, 39, 39, 39, 42, 42, 43, 44, 45, 46, 47, 47, 50, 50, 52, 52, 53, 60, 63, 63, 64, 69, 71, 71, 71, 73, 73, 76, 79, 79, 79, 80, 80, 81, 83, 91, 92, 93, 95, 95, 102, 130, 130, 132, 151, 152, 154, 157], "ζ = 1/4*": [8, 9, 19, 21, 23, 28, 30, 31, 32, 34, 36, 38, 39, 39, 40, 41, 42, 43, 43, 43, 45, 47, 48, 48, 49, 50, 51, 54, 55, 60, 64, 64, 65, 69, 70, 70, 73, 73, 74, 76, 79, 79, 80, 80, 80, 83, 87, 89, 92, 94, 95, 98, 98, 130, 130, 130, 152, 152, 154, 157], "ζ = 1/2": [15, 15, 17, 17, 30, 30, 30, 30, 32, 32, 36, 36, 37, 37, 41, 41, 41, 41, 44, 44, 47, 47, 49, 49, 51, 51, 54, 54, 64, 64, 65, 65, 67, 67, 68, 68, 74, 74, 75, 75, 79, 79, 79, 79, 82, 82, 82, 82, 94, 94, 95, 95, 121, 121, 130, 130, 154, 154, 155, 155]}, "(0, 0, ζ)": {"ζ = 0": [0, 0, 0, 23, 27, 27, 30, 30, 32, 34, 34, 35, 38, 39, 39, 39, 42, 42, 43, 44, 45, 46, 47, 47, 49, 50, 52, 52, 56, 60, 63, 64, 64, 66, 71, 71, 73, 73, 74, 76, 79, 79, 80, 80, 81, 82, 83, 91, 91, 92, 93, 95, 102, 130, 130, 132, 148, 151, 152, 157], "ζ = 1/4*": [11, 14, 16, 23, 25, 26, 28, 29, 30, 34, 35, 35, 37, 38, 40, 41, 41, 43, 43, 46, 47, 48, 51, 51, 52, 52, 53, 55, 60, 62, 63, 63, 65, 66, 69, 72, 73, 74, 74, 77, 78, 81, 81, 81, 87, 88, 88, 91, 93, 93, 93, 99, 100, 127, 127, 131, 148, 151, 151, 158], "ζ = 1/2": [13, 13, 22, 22, 22, 22, 28, 28, 31, 31, 37, 37, 38, 38, 42, 42, 44, 44, 46, 46, 49, 49, 49, 49, 54, 54, 59, 59, 63, 63, 64, 64, 68, 68, 70, 70, 75, 75, 77, 77, 79, 79, 80, 80, 82, 82, 86, 86, 96, 96, 114, 114, 115, 115, 124, 124, 149, 149, 155, 155]}}, "density_of_states": {"bin_width_cm-1": 10, "percent_of_modes": [0, 5, 9, 11, 13, 10, 11, 11, 9, 7, 2, 2, 3, 1, 0, 6]}, "mean_frequency_cm-1": 67, "mean_frequency_by_element_cm-1": {"Cs": 47, "Pb": 67, "Br": 74}, "debye_temperature_of_the_mean_frequency_K": 129, "widest_gap_cm-1": 14, "branch_groups": [{"branches": 56, "range_cm-1": [0, 133], "kinetic_energy_percent": {"Br": 58, "Cs": 21, "Pb": 21}}, {"branches": 4, "range_cm-1": [147, 159], "kinetic_energy_percent": {"Br": 90}}], "zero_point_energy_meV_per_atom": 12.5, "vibrational_free_energy_meV_per_atom": {"50 K": 9, "100 K": -4, "200 K": -45, "298 K": -98, "600 K": -307, "1000 K": -643}, "vibrational_entropy_J_per_K_mol_atoms": {"50 K": 16.4, "100 K": 30.8, "200 K": 47.2, "298 K": 57.0, "600 K": 74.3, "1000 K": 87.0}, "isochoric_heat_capacity_J_per_K_mol_atoms": {"50 K": 18.2, "100 K": 22.7, "200 K": 24.3, "298 K": 24.7, "600 K": 24.9, "1000 K": 24.9}, "isochoric_specific_heat_at_298_K_J_per_g_K": 0.213, "mean_on_site_force_constant_N_per_m": {"Cs": 21, "Pb": 66, "Br": 33}, "rms_displacement_along_one_axis_at_298_K_Å": null, "rms_displacement_along_one_axis_at_0_K_Å": null, "rms_displacement_by_axis_at_298_K_Å": null}, "structure": {"cell": {"a": 8.435, "b": 11.732, "c": 7.909}, "sites": [["Cs", "4c", 0.0725, 0.25, 0.4746], ["Pb", "4a", 0, 0, 0], ["Br", "4c", 0.4957, 0.25, 0.5696], ["Br", "8d", 0.196, 0.5361, 0.6892]], "relaxed_in": "r²SCAN+rVV10", "starting_structure": "a measured one from the Crystallography Open Database"}, "ground_state": {"method": "r²SCAN+rVV10", "program": "dft", "energy_above_hull_meV_per_atom": 14, "magnetic_order": "none"}, "notes_on_the_results": {"notes": ["The optical frequencies at Γ are without the shift of the longitudinal modes, which takes none above the highest.", "The zone's boundary is listed only where a wave doubles the cell. The softest mode there has 52% of its kinetic energy on Br, 37% on Cs and 10% on Pb. Br moves furthest.", "A mode at Γ or on the zone's boundary is too soft, beside the calculation's noise, to be sure of its frequency or that it's real, so the displacements are unsettled and may be far off, and the sums at 50 to 200 K are less sure than the rest.", "The remaining notes are on the crystal's structure and ground state.", "The crystal lies 14 meV per atom above another structure of this formula, one from the Materials Project in space group Pnma too but with its atoms arranged differently."]}, "run_times": {"this_property": ["r²SCAN+rVV10 single point (20 atoms, 32 k-points): 35 s on 4 vCPUs (AMD EPYC).", "r²SCAN+rVV10 single point, 80 runs: from 11 s (20 atoms, 32 k-points) to 37 s (40 atoms, 16 k-points) on 16 vCPUs (AMD EPYC), summing to 34 min.", "r²SCAN DFPT permittivity and Born charges with their ground state (20 atoms, 24 k-points, further k-points of its own for the field's response): 7 s on one H100 GPU.", "phonopy, phonon spectrum and thermal properties from given force constants (20 atoms): 4 s on 4 vCPUs (AMD EPYC).", "phonopy, phonon density of states from given force constants (20 atoms): 2 s on 4 vCPUs (AMD EPYC).", "phonopy, phonon dispersion from given force constants (20 atoms): 2 s on 4 vCPUs (AMD EPYC).", "Together these used 9.2 vCPU-hours and 7 s of an H100."]}}